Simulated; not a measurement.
{"material": "β-Al₀.₅Ga₁.₅O₃/β-AlGaO₃ on β-Ga₂O₃(001)", "family": "junctions of β-Ga₂O₃'s alloys", "design": {"substrate": "beta-Ga2O3", "face": "001", "first": "beta-Al0.5Ga1.5O3", "second": "beta-AlGaO3"}, "junction": "β-Al₀.₅Ga₁.₅O₃/β-AlGaO₃ on β-Ga₂O₃(001)", "structure": "β-gallia", "substrate": "β-Ga₂O₃", "face": "(001)", "method": {"program": "dft", "version": "0.2.0 for most permittivities and relaxations of superlattices", "settings": "PAW at 520 eV. Each layer is relaxed in r²SCAN as a strained bulk crystal. Its band edges are those of a dielectric-dependent hybrid, which is PBE0 with its share of exact exchange set once to the inverse of the layer's electronic permittivity in r²SCAN. r²SCAN adds the shifts from a finer k-mesh and from spin–orbit coupling. The potentials at the atoms of an r²SCAN superlattice line up the two layers, whose middles are held while the interfaces relax, and the barriers are the mean of its two interfaces'."}, "check_against_measurements": {"summary": "The barrier for electrons was compared with 10 measured junctions of β-(Al,Ga)₂O₃ on β-Ga₂O₃ (Bhuiyan et al., 2020, 2021 and 2023; Wakabayashi et al., 2018), each a valence offset from photoemission plus measured gaps, with up to 52% Al, which was rounded to eighths. Its mean error was 0.07 eV in a value and 0.12 eV in a change between two junctions, but nine of the ten come from one laboratory and are uncertain by 0.15 to 0.2 eV, and four are on (100), which isn't offered here since its calculated value depends by up to 0.2 eV on where the alloy's cell is cut. The barrier for holes, on which the type of alignment rests, failed its check, and the face's effect, alloys with In or more Al, other substrates and the gaps are unchecked.", "properties": {"barrier for electrons": {"bar": "met", "least_change_taken_as_resolved": "0.2 eV"}}, "failed": {"barrier for holes": "an error in a change of 0.133 eV, against a bar of 0.06 and 0.125 for predicting no change"}}, "warnings": "An alloy is one small ordered cell, the interfaces are undoped, and the atoms don't vibrate. Whether a layer could be grown, or would relax its strain, separate or take another structure, is untested.", "definitions": "The barrier for electrons is the second layer's conduction edge less the first's, and that for holes is the first's valence edge less the second's. Of the four methods, the last is the result, and the only one that the check against measurements speaks of. The substrate only sets the lattice in the plane. Strain is positive under tension, against a lattice that in an alloy is interpolated linearly between calculated ones.", "barriers_from_the_first_layer_into_the_second_eV": {"r²SCAN": {"electrons": 0.449, "holes": 0.023}, "HSE06": {"electrons": 0.426, "holes": 0.042}, "dielectric-dependent hybrid": {"electrons": 0.494, "holes": 0.159}, "that hybrid with spin–orbit coupling": {"electrons": 0.494, "holes": 0.159}}, "calculated_alignment": "straddling (type I)", "layers": [{"material": "β-Al₀.₅Ga₁.₅O₃", "is_an_ordered_model_of_an_alloy": true, "strains_along_the_cell_vectors_in_the_plane_percent": [0.92, 1.06], "principal_strains_in_the_plane_percent": [0.92, 1.06], "strain_along_the_growth_percent": -0.59, "mean_bonds_A": {"Al–O": 1.951, "Ga–O": 1.999, "Ga–O in tetrahedra": 1.849}, "electronic_permittivity_r2scan": 3.57, "share_of_exact_exchange": 0.28, "orbitals_of_the_edges_r2scan": {"valence": {"O 2p": 0.985, "Ga 3d": 0.01}, "conduction": {"O 2s": 0.305, "O 2p": 0.045, "Al 3s": 0.077, "Ga 4s": 0.563, "Ga 4p": 0.009}}, "gap_eV": {"r²SCAN": 3.231, "HSE06": 4.358, "dielectric-dependent hybrid": 5.39, "that hybrid with spin–orbit coupling": 5.391}, "structure_before_relaxing_A": {"symbols": ["O", "O", "O", "O", "O", "O", "O", "O", "O", "O", "O", "O", "Al", "Ga", "Al", "Ga", "Ga", "Ga", "Ga", "Ga"], "cell": [[12.254, 0.0, 0.0], [0.0, 3.039, 0.0], [-1.37286, 0.0, 5.559952]], "positions": [[1.870895, 0.0, 0.611595], [7.997895, 1.5195, 0.611595], [5.725159, 0.0, 1.428908], [11.852159, 1.5195, 1.428908], [9.534118, 0.0, 2.429699], [3.407118, 1.5195, 2.429699], [1.347022, 0.0, 3.130253], [7.474022, 1.5195, 3.130253], [5.155981, 0.0, 4.131044], [-0.971019, 1.5195, 4.131044], [9.010245, 0.0, 4.948357], [2.883245, 1.5195, 4.948357], [7.656562, 0.0, 1.745825], [1.529562, 1.5195, 1.745825], [3.224578, 0.0, 3.814127], [9.351578, 1.5195, 3.814127], [10.869704, 0.0, 1.13979], [4.742704, 1.5195, 1.13979], [0.011436, 0.0, 4.420162], [6.138436, 1.5195, 4.420162]]}, "structure_after_relaxing_A": {"symbols": ["O", "O", "O", "O", "O", "O", "O", "O", "O", "O", "O", "O", "Al", "Ga", "Al", "Ga", "Ga", "Ga", "Ga", "Ga"], "cell": [[12.254, 0.0, 0.0], [0.0, 3.039, 0.0], [-1.407166, 0.0, 5.559768]], "positions": [[1.867598, 0.0, 0.611513], [7.915842, 1.5195, 0.636175], [5.770689, 0.0, 1.440242], [11.859585, 1.5195, 1.445513], [9.446113, -0.0, 2.381361], [3.41795, 1.5195, 2.460715], [1.400721, 0.0, 3.178407], [7.428883, 1.5195, 3.099052], [5.076145, -0.0, 4.119525], [-1.012752, 1.5195, 4.114254], [8.979236, -0.0, 4.948254], [2.930992, 1.5195, 4.923593], [7.609918, -0.0, 1.73803], [1.535847, 1.5195, 1.765128], [3.236915, 0.0, 3.821738], [9.310986, 1.5195, 3.79464], [10.857076, 0.0, 1.156322], [4.765318, 1.5195, 1.150138], [-0.010243, 0.0, 4.403445], [6.081516, 1.5195, 4.40963]]}}, {"material": "β-AlGaO₃", "is_an_ordered_model_of_an_alloy": true, "strains_along_the_cell_vectors_in_the_plane_percent": [1.85, 2.19], "principal_strains_in_the_plane_percent": [1.85, 2.19], "strain_along_the_growth_percent": -1.2, "mean_bonds_A": {"Al–O": 1.953, "Ga–O in tetrahedra": 1.854}, "electronic_permittivity_r2scan": 3.37, "share_of_exact_exchange": 0.297, "orbitals_of_the_edges_r2scan": {"valence": {"O 2p": 0.987, "Ga 3d": 0.01}, "conduction": {"O 2s": 0.306, "O 2p": 0.055, "Al 3s": 0.208, "Ga 4s": 0.427}}, "gap_eV": {"r²SCAN": 3.703, "HSE06": 4.825, "dielectric-dependent hybrid": 6.044, "that hybrid with spin–orbit coupling": 6.044}, "structure_before_relaxing_A": {"symbols": ["O", "O", "O", "O", "O", "O", "O", "O", "O", "O", "O", "O", "Al", "Al", "Al", "Al", "Ga", "Ga", "Ga", "Ga"], "cell": [[12.254, 0.0, 0.0], [0.0, 3.039, 0.0], [-1.359069, 0.0, 5.479847]], "positions": [[1.872412, 0.0, 0.602783], [7.999412, 1.5195, 0.602783], [5.728703, 0.0, 1.408321], [11.855703, 1.5195, 1.408321], [9.540145, 0.0, 2.394693], [3.413145, 1.5195, 2.394693], [1.354786, 0.0, 3.085154], [7.481786, 1.5195, 3.085154], [5.166228, 0.0, 4.071526], [-0.960772, 1.5195, 4.071526], [9.022519, 0.0, 4.877064], [2.895519, 1.5195, 4.877064], [7.660892, 0.0, 1.720672], [1.533892, 1.5195, 1.720672], [3.234039, 0.0, 3.759175], [9.361039, 1.5195, 3.759175], [10.872531, 0.0, 1.123369], [4.745531, 1.5195, 1.123369], [0.0224, 0.0, 4.356478], [6.1494, 1.5195, 4.356478]]}, "structure_after_relaxing_A": {"symbols": ["O", "O", "O", "O", "O", "O", "O", "O", "O", "O", "O", "O", "Al", "Al", "Al", "Al", "Ga", "Ga", "Ga", "Ga"], "cell": [[12.254, 0.0, 0.0], [0.0, 3.039, 0.0], [-1.439284, 0.0, 5.479322]], "positions": [[1.796307, -0.0, 0.633096], [7.923307, 1.5195, 0.633096], [5.776248, -0.0, 1.439448], [11.903248, 1.5195, 1.439448], [9.463234, 0.0, 2.381078], [3.336234, 1.5195, 2.381078], [1.351483, -0.0, 3.098244], [7.478483, 1.5195, 3.098244], [5.038468, -0.0, 4.039874], [-1.088532, 1.5195, 4.039874], [9.01841, 0.0, 4.846226], [2.89141, 1.5195, 4.846226], [7.634538, -0.0, 1.730602], [1.507538, 1.5195, 1.730602], [3.180178, 0.0, 3.74872], [9.307178, 1.5195, 3.74872], [10.885902, -0.0, 1.147825], [4.758902, 1.5195, 1.147825], [-0.071186, 0.0, 4.331497], [6.055814, 1.5195, 4.331497]]}}], "superlattice": {"thicknesses_A": {"β-Al₀.₅Ga₁.₅O₃": 13.9, "β-AlGaO₃": 13.7}, "atoms_held": [1, 4, 7, 10, 13, 16, 19, 21, 23, 25, 26, 28, 31, 34, 37, 39, 41, 44, 46, 48, 51, 53, 54, 56, 58, 60, 63, 66, 69, 72, 75, 78, 80, 82, 85, 88, 91, 93, 95, 98], "structure_before_relaxing_A": {"symbols": ["O", "O", "O", "O", "O", "O", "O", "O", "O", "O", "O", "O", "O", "O", "O", "O", "O", "O", "O", "O", "O", "O", "O", "O", "O", "O", "O", "O", "O", "O", "Al", "Al", "Al", "Ga", "Ga", "Ga", "Al", "Al", "Ga", "Ga", "Ga", "Ga", "Ga", "Ga", "Ga", "Ga", "Ga", "Ga", "Ga", "Ga", "O", "O", "O", "O", "O", "O", "O", "O", "O", "O", "O", "O", "O", "O", "O", "O", "O", "O", "O", "O", "O", "O", "O", "O", "O", "O", "O", "O", "O", "O", "Al", "Al", "Al", "Al", "Al", "Al", "Al", "Al", "Al", "Al", "Ga", "Ga", "Ga", "Ga", "Ga", "Ga", "Ga", "Ga", "Ga", "Ga"], "cell": [[12.254, 0.0, 0.0], [0.0, 3.039, 0.0], [5.137875, 0.0, 27.597725]], "positions": [[1.867598, 0.0, 0.611513], [12.714432, 0.0, 6.171281], [11.307266, 0.0, 11.731049], [7.915842, 1.5195, 0.636175], [6.508676, 1.5195, 6.195943], [5.10151, 1.5195, 11.755711], [5.770689, 0.0, 1.440242], [4.363523, 0.0, 7.00001], [2.956357, 0.0, 12.559778], [11.859585, 1.5195, 1.445513], [10.452419, 1.5195, 7.005281], [9.045253, 1.5195, 12.565049], [9.446113, 0.0, 2.381361], [8.038947, 0.0, 7.941129], [6.631781, 0.0, 13.500897], [3.41795, 1.5195, 2.460715], [2.010784, 1.5195, 8.020483], [12.857618, 1.5195, 13.580251], [1.400721, 0.0, 3.178407], [12.247555, 0.0, 8.738175], [7.428883, 1.5195, 3.099052], [6.021717, 1.5195, 8.65882], [5.076145, 0.0, 4.119525], [3.668979, 0.0, 9.679293], [11.241248, 1.5195, 4.114254], [9.834082, 1.5195, 9.674022], [8.979236, 0.0, 4.948254], [7.57207, 0.0, 10.508022], [2.930992, 1.5195, 4.923593], [13.777826, 1.5195, 10.483361], [7.609918, 0.0, 1.73803], [6.202752, 0.0, 7.297798], [4.795586, 0.0, 12.857566], [1.535847, 1.5195, 1.765128], [12.382681, 1.5195, 7.324896], [10.975515, 1.5195, 12.884664], [3.236915, 0.0, 3.821738], [1.829749, 0.0, 9.381506], [9.310986, 1.5195, 3.79464], [7.90382, 1.5195, 9.354408], [10.857076, 0.0, 1.156322], [9.44991, 0.0, 6.71609], [8.042744, 0.0, 12.275858], [4.765318, 1.5195, 1.150138], [3.358152, 1.5195, 6.709906], [14.204986, 1.5195, 12.269674], [12.243757, 0.0, 4.403445], [10.836591, 0.0, 9.963213], [6.081516, 1.5195, 4.40963], [4.67435, 1.5195, 9.969398], [9.81275, 0.0, 17.272177], [8.373466, 0.0, 22.751499], [3.68575, 1.5195, 17.272177], [14.500466, 1.5195, 22.751499], [13.792691, 0.0, 18.078529], [12.353407, 0.0, 23.557851], [7.665691, 1.5195, 18.078529], [6.226407, 1.5195, 23.557851], [5.225677, 0.0, 19.020159], [16.040393, 0.0, 24.499481], [11.352677, 1.5195, 19.020159], [9.913393, 1.5195, 24.499481], [10.80721, 0.0, 14.258003], [9.367926, 0.0, 19.737325], [7.928642, 0.0, 25.216647], [4.68021, 1.5195, 14.258003], [15.494926, 1.5195, 19.737325], [14.055642, 1.5195, 25.216647], [14.494195, 0.0, 15.199633], [13.054911, 0.0, 20.678955], [11.615627, 0.0, 26.158277], [8.367195, 1.5195, 15.199633], [6.927911, 1.5195, 20.678955], [5.488627, 1.5195, 26.158277], [6.220137, 0.0, 16.005985], [4.780853, 0.0, 21.485307], [15.595569, 0.0, 26.964629], [12.347137, 1.5195, 16.005985], [10.907853, 1.5195, 21.485307], [9.468569, 1.5195, 26.964629], [15.650981, 0.0, 18.369683], [14.211697, 0.0, 23.849005], [9.523981, 1.5195, 18.369683], [8.084697, 1.5195, 23.849005], [12.635905, 0.0, 14.908479], [11.196621, 0.0, 20.387801], [9.757337, 0.0, 25.867123], [6.508905, 1.5195, 14.908479], [5.069621, 1.5195, 20.387801], [15.884337, 1.5195, 25.867123], [6.648345, 0.0, 17.786906], [5.209061, 0.0, 23.266228], [12.775345, 1.5195, 17.786906], [11.336061, 1.5195, 23.266228], [9.384541, 0.0, 15.491256], [7.945257, 0.0, 20.970578], [6.505973, 0.0, 26.4499], [3.257541, 1.5195, 15.491256], [14.072257, 1.5195, 20.970578], [12.632973, 1.5195, 26.4499]]}, "structure_after_relaxing_A": {"symbols": ["O", "O", "O", "O", "O", "O", "O", "O", "O", "O", "O", "O", "O", "O", "O", "O", "O", "O", "O", "O", "O", "O", "O", "O", "O", "O", "O", "O", "O", "O", "Al", "Al", "Al", "Ga", "Ga", "Ga", "Al", "Al", "Ga", "Ga", "Ga", "Ga", "Ga", "Ga", "Ga", "Ga", "Ga", "Ga", "Ga", "Ga", "O", "O", "O", "O", "O", "O", "O", "O", "O", "O", "O", "O", "O", "O", "O", "O", "O", "O", "O", "O", "O", "O", "O", "O", "O", "O", "O", "O", "O", "O", "Al", "Al", "Al", "Al", "Al", "Al", "Al", "Al", "Al", "Al", "Ga", "Ga", "Ga", "Ga", "Ga", "Ga", "Ga", "Ga", "Ga", "Ga"], "cell": [[12.254, 0.0, 0.0], [0.0, 3.039, 0.0], [5.137875, 0.0, 27.597725]], "positions": [[1.853454, -0.0, 0.602802], [12.714432, 0.0, 6.171281], [11.300654, -0.0, 11.726902], [7.923764, 1.5195, 0.645178], [6.508676, 1.5195, 6.195943], [5.11473, 1.5195, 11.75921], [5.775531, 0.0, 1.443829], [4.363523, 0.0, 7.00001], [2.973574, 0.0, 12.564716], [11.852529, 1.5195, 1.458113], [10.452419, 1.5195, 7.005281], [9.032541, 1.5195, 12.543426], [9.449974, 0.0, 2.379617], [8.038947, 0.0, 7.941129], [6.636635, 0.0, 13.532489], [3.413179, 1.5195, 2.459076], [2.010784, 1.5195, 8.020483], [12.846858, 1.5195, 13.560502], [1.399489, -0.0, 3.177478], [12.247555, 0.0, 8.738175], [7.430983, 1.5195, 3.102403], [6.021717, 1.5195, 8.65882], [5.075021, -0.0, 4.117583], [3.668979, 0.0, 9.679293], [11.240747, 1.5195, 4.123191], [9.834082, 1.5195, 9.674022], [8.979236, 0.0, 4.948254], [7.561537, -0.0, 10.50618], [2.930992, 1.5195, 4.923593], [13.783148, 1.5195, 10.48477], [7.614435, 0.0, 1.747728], [6.202752, 0.0, 7.297798], [4.819934, 0.0, 12.863795], [1.527694, 1.5195, 1.759842], [12.382681, 1.5195, 7.324896], [10.954931, 1.5195, 12.873968], [3.233073, -0.0, 3.821115], [1.829749, 0.0, 9.381506], [9.316345, 1.5195, 3.794674], [7.90382, 1.5195, 9.354408], [10.855404, -0.0, 1.140613], [9.44991, 0.0, 6.71609], [8.023624, -0.0, 12.277974], [4.767808, 1.5195, 1.160783], [3.358152, 1.5195, 6.709906], [14.213789, 1.5195, 12.268968], [12.243757, 0.0, 4.403445], [10.834513, -0.0, 9.960354], [6.081516, 1.5195, 4.40963], [4.677033, 1.5195, 9.971606], [9.804963, -0.0, 17.271256], [8.373466, 0.0, 22.751499], [3.691588, 1.5195, 17.274107], [14.500466, 1.5195, 22.751499], [13.792691, 0.0, 18.078529], [12.352467, -0.0, 23.556385], [7.665691, 1.5195, 18.078529], [6.226586, 1.5195, 23.564333], [5.225677, 0.0, 19.020159], [16.040142, -0.0, 24.498357], [11.352677, 1.5195, 19.020159], [9.915805, 1.5195, 24.50272], [10.809474, 0.0, 14.288877], [9.367926, 0.0, 19.737325], [7.932524, 0.0, 25.214492], [4.669752, 1.5195, 14.239721], [15.494926, 1.5195, 19.737325], [14.052531, 1.5195, 25.215786], [14.511954, 0.0, 15.203544], [13.054911, 0.0, 20.678955], [11.6212, 0.0, 26.162032], [8.355538, 1.5195, 15.181445], [6.927911, 1.5195, 20.678955], [5.483619, 1.5195, 26.167118], [6.213077, -0.0, 16.001445], [4.780853, 0.0, 21.485307], [15.586265, -0.0, 26.956128], [12.361334, 1.5195, 16.007921], [10.907853, 1.5195, 21.485307], [9.476126, 1.5195, 26.973206], [15.650981, 0.0, 18.369683], [14.207972, -0.0, 23.84851], [9.523981, 1.5195, 18.369683], [8.089598, 1.5195, 23.849101], [12.661631, 0.0, 14.91309], [11.196621, 0.0, 20.387801], [9.762583, 0.0, 25.876625], [6.490415, 1.5195, 14.898463], [5.069621, 1.5195, 20.387801], [15.878227, 1.5195, 25.862334], [6.645674, -0.0, 17.784233], [5.209061, 0.0, 23.266228], [12.777298, 1.5195, 17.788423], [11.336061, 1.5195, 23.266228], [9.366656, -0.0, 15.494283], [7.945257, 0.0, 20.970578], [6.505149, -0.0, 26.433495], [3.26636, 1.5195, 15.491289], [14.072257, 1.5195, 20.970578], [12.636204, 1.5195, 26.460915]]}}, "run_times": ["r²SCAN relaxation of a strained layer in the DFT code (20 atoms): 18 s on 16 vCPUs (AMD EPYC).", "r²SCAN bands and permittivity of a strained layer in the DFT code (20 atoms): 69 s on 16 vCPUs (AMD EPYC).", "r²SCAN, HSE06, dielectric-dependent hybrid and spin–orbit levels of a strained layer in the DFT code (20 atoms): 55 s on 16 vCPUs (AMD EPYC).", "r²SCAN relaxation of a strained layer in the DFT code (20 atoms): 17 s on 16 vCPUs (AMD EPYC).", "r²SCAN bands and permittivity of a strained layer in the DFT code (20 atoms): 202 s on 16 vCPUs (AMD EPYC).", "r²SCAN, HSE06, dielectric-dependent hybrid and spin–orbit levels of a strained layer in the DFT code (20 atoms): 48 s on 16 vCPUs (AMD EPYC).", "r²SCAN relaxation of the superlattice (100 atoms): 71 s on 16 vCPUs (AMD EPYC)."]}